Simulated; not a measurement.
{"formula": "Cs2CdSnSe4", "space_group": "I-42m", "property": "orbital make-up of the electronic states", "method": {"name": "r²SCAN+rVV10, with Löwdin's projections of the states", "program": "our DFT code", "known_error": "In our tests on 61 crystals, our DFT code and VASP agreed within 0.05 eV on a centre and 1 point on a share nine times in ten, but another choice of orbitals often changes a share by 10 to 60% of itself, and typically moves a centre by 0.1 eV, or by 0.3 for an early metal's d and 0.7 for a metal's p."}, "notes": ["Our DFT code projects the states on free atoms' orbitals, made orthogonal by Löwdin's method, and our own script averages over energy, so counts and shares are approximate.", "A shell's centre is the mean energy of the middle 80% of its filled states, over all its element's atoms, and its marks are the means around their 10% and 90% points. Its count includes its share of the bonds, so a formally empty shell has one too.", "In our tests against measurement (in arXiv:1505.05245 and arXiv:2007.11150), r²SCAN put the d states of Zn and Cd 1.6 to 3.2 eV too high.", "Energies are from the valence-band top, and states are counted down to −17 eV. A shell may have gaps between its marks, so its centre is a mean and needn't be a level. Weight in a distant band can pull a mark far out, and the centre too.", "The shares of the highest filled and the lowest empty state are means over any states that are degenerate with them. Those within 0.3 eV can differ, since a flatter band nearby can outweigh that state.", "The rest of the states lies in shells that aren't named, such as most elements' outer s, or in no orbital, as between the atoms. At the lowest empty state it is so large that the named shells are a poor description. Most metals' empty p shells aren't projected on, so their neighbours' counts and shares take in part of that weight.", "The empty d shell of Cs isn't projected on, so the other atoms' shares take in part of that weight.", "These states are calculated without spin–orbit coupling, which would split Cs 5p, Se 4p and Sn 5p.", "The remaining notes are on the crystal's structure and ground state.", "The gap in r²SCAN+rVV10 is typically 20 to 30% too narrow, by our tests.", "With spin–orbit coupling a gap in r²SCAN+rVV10 is usually too narrow, so it needn't be nearer the real one than the gap without."], "structure": {"cell": {"a": 8.569, "c": 7.143}, "sites": [["Cs", "4c", 0, 0.5, 0], ["Cd", "2a", 0, 0, 0], ["Sn", "2b", 0, 0, 0.5], ["Se", "8i", 0.1596, 0.1596, 0.2657]], "relaxed_in": "r²SCAN+rVV10", "starting_structure": "a calculated one, made by putting other elements into a structure from the Materials Project or the Crystallography Open Database and relaxing it with the learned potential PET-OMat"}, "values": {"filled_shells": {"Cs 5p": {"electrons_per_atom": 6.0, "centre_eV": -7.81, "lower_mark_eV": -8.6, "upper_mark_eV": -7.2}, "Cd 4d": {"electrons_per_atom": 10.0, "centre_eV": -7.63, "lower_mark_eV": -7.9, "upper_mark_eV": -7.5}, "Sn 5s": {"electrons_per_atom": 1.3, "centre_eV": -7.41, "lower_mark_eV": -12.7, "upper_mark_eV": -6.1}, "Sn 5p": {"electrons_per_atom": 2.1, "centre_eV": null, "lower_mark_eV": null, "upper_mark_eV": -2.2}, "Se 4p": {"electrons_per_atom": 4.9, "centre_eV": -1.41, "lower_mark_eV": -3.9, "upper_mark_eV": -0.4}}, "shares_within_0.3_eV_of_the_valence_band_top_percent": {"Se 4p": 95, "Cd 4d": 1, "the rest": 3}, "shares_within_0.3_eV_of_the_conduction_band_bottom_percent": {"Se 4p": 51, "Sn 5s": 29, "Sn 5p": 1, "the rest": 19}, "shares_of_the_highest_filled_state_percent": {"Se 4p": 96, "Cd 4d": 1, "the rest": 3}, "shares_of_the_lowest_empty_state_percent": {"Se 4p": 35, "Sn 5s": 14, "the rest": 50}}, "ground_state": {"method": "r²SCAN+rVV10", "program": "our DFT code", "energy_above_hull_meV_per_atom": 0, "magnetic_order": "none"}, "notes_on_the_results": {"notes": ["Part of Sn 5p lies far down, among the s bands, which pull its lower mark down to −12.0 eV, and can pull its centre too, which comes out at −4.62 eV, so neither is given as a value.", "The highest energy at which Cs 5p holds most of the states is −6.80 eV, and the next band begins 0.50 eV above that."]}, "run_times": {"this_property": ["Our DFT code, r²SCAN+rVV10 single point with density of states (8 atoms, 5×5×5 k-mesh, 10×10×10 k-mesh for the density of states): 35 s on 16 vCPUs (Intel Xeon)."]}}